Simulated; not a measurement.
{"reaction": "Ge(NMe2)3 → Ge(NMe2)2 + NMe2", "what": "Loss of NMe2 from tris(dimethylamido)germanium as a radical, in the gas", "ligands": {"NMe2": "dimethylamido"}, "about": "Each species is calculated as one uncharged molecule in vacuum, in its lowest form found, whatever its form in a real solid, liquid or vapour. Molecules are chosen to fill series, and some have never been made.", "series": ["Loss of NMe2 from M(NMe2)3 as a radical, in the gas", "Loss of X from GeX3 as a radical, in the gas", "Loss of NMe2 from Ge(NMe2)ₙ as a radical, in the gas"], "method": {"program": "The DFT code, in Gaussian basis sets, with all electrons and scalar relativity (X2C).", "structures": "Shapes, conformers and spins were searched with the learned potential OrbMol-v2. The lowest few of each spin were then relaxed in PBE0-D3(BJ), which also gave the harmonic vibrations. That used x2c-TZVPPall on C and H, and the energies' basis on other atoms.", "energies": "Single points on those structures, each with a search for lower electronic states, in x2c-TZVPPall (quadruple zeta from K on) with added diffuse functions, and with no counterpoise correction. Open shells are unrestricted, and so is a singlet where that lowers it. Each species has the spin that is lowest in ωB97M-V, which is the main method. ωB97M(2) is a double hybrid.", "CCSD(T)": "On restricted Hartree–Fock orbitals, in x2c-TZVPPall, plus MP2's change on going to x2c-QZVPPall with added diffuse functions. Hf to Hg instead have cc-pwCVTZ-PP and cc-pwCVQZ-PP, with core potentials. The valence is correlated, with any shells just under it, and the rest is frozen. It isn't extrapolated to a complete basis.", "thermal_terms": "An ideal gas at 1 bar, of rigid rotors with PBE0-D3(BJ)'s unscaled harmonic vibrations. The entropy of modes under about 100 cm⁻¹ is damped by Grimme's formula. Only one conformer counts, so entropies and free energies of floppy molecules are rough. All the methods share these terms, and the spin–orbit shift.", "charges_and_bond_orders": "Intrinsic charges and spin populations come from the DFT code's own form of intrinsic atomic orbitals, and bond orders are Wiberg–Mayer indices in similar orbitals.", "spin_orbit_coupling": "Only degenerate radicals' first-order lowering is counted, from their PBE0 orbitals, or for a free atom from the DFT code's built-in PBE atom."}, "check_against_measurements": "This reaction counts as unchecked, as the check had too few cases like it. On 36 measured main-group bond enthalpies (nearly all to H, halogens or alkyls, and none of them to Ga or In), ωB97M-V is off by a mean of 10 kJ/mol (3.1%), and passes the marks that were set beforehand.", "check_of_the_search": "Of 139 random reactions that were searched again, with 2.5 times the effort and other random starts, 0 of 263 species and 2 of 32 saddles came out over 4 kJ/mol lower. The largest fall in a barrier was 41 kJ/mol (13%). The reaction enthalpies moved by a mean of 0.1 kJ/mol (0.04%). That leaves out 1 whose repeat hadn't ended.", "products_less_reactants": {"enthalpy_at_298_K_kJ_per_mol": {"ωB97M-V": 98.2, "PBE0-D3(BJ)": 104.1, "r²SCAN-D4": 103.0, "ωB97M(2)": 103.8, "CCSD(T)": 100.3}, "agreement": "The 5 values agree on its sign. They span 6 kJ/mol, or 6% of ωB97M-V's.", "its_parts_kJ_per_mol": {"ωB97M-V electronic energy": 108.0, "spin–orbit shift": 0.0, "PBE0-D3(BJ) zero-point energy": -10.9, "heating to 298 K": 1.1}, "PBE0-D3(BJ)_entropy_at_298_K_J_per_mol_K": 180, "ωB97M-V_Gibbs_energy_at_1_bar_kJ_per_mol": {"298 K": 44, "500 K": 7, "700 K": -30}, "D3(BJ)_dispersion's_part_of_PBE0's_value_kJ_per_mol": 15.4}, "the_broken_bond_in_PBE0-D3(BJ)": {"ligand": "NMe2", "distances_Å": {"Ge–N": 1.858}, "bond_order": 0.9, "relaxed_force_constant_N_per_m": 247, "ligand's_intrinsic_charge_e": -0.27, "ligand's_Bader_charge_e": -0.49, "electronic_energy_to_part_the_unrelaxed_fragments_kJ_per_mol": 158, "their_relaxation_afterwards_kJ_per_mol": {"the rest": -42, "the ligand": -2}}, "ceilings_on_the_rate": {"method": "A rough ceiling, as no path was searched: the equilibrium constant, times the rate at which the two products would rejoin if every collision of hard spheres 5 Å across did so, and at most kT/h. A barrier to rejoining, a change of spin or the need to line up makes the real rate lower, perhaps by powers of ten. It's the forward rate alone, in the high-pressure limit, so a small molecule at a reactor's pressure can be far slower, and a surface far faster. The rates aren't checked against measurements, and an error of 10 kJ/mol changes one 8-fold at 300 °C. The methods share their entropies, whose error can be tenfold too, and isn't in the spread.", "200 °C": {"log10_of_the_rate_per_s": {"ωB97M-V": 8.5, "PBE0-D3(BJ)": 7.8, "r²SCAN-D4": 8.0, "ωB97M(2)": 7.9, "CCSD(T)": 8.3}, "spread_across_methods_in_powers_of_ten": 0.7, "in_ωB97M-V": {"set_by": "the products' parting", "ΔH_kJ_per_mol": 96, "log10_of_the_prefactor_of_exp(−ΔH/RT)_per_s": 19.1}}, "300 °C": {"log10_of_the_rate_per_s": {"ωB97M-V": 10.4, "PBE0-D3(BJ)": 9.8, "r²SCAN-D4": 9.9, "ωB97M(2)": 9.9, "CCSD(T)": 10.2}, "spread_across_methods_in_powers_of_ten": 0.5, "in_ωB97M-V": {"set_by": "the products' parting", "ΔH_kJ_per_mol": 95, "log10_of_the_prefactor_of_exp(−ΔH/RT)_per_s": 19.0}}, "400 °C": {"log10_of_the_rate_per_s": {"ωB97M-V": 11.7, "PBE0-D3(BJ)": 11.2, "r²SCAN-D4": 11.3, "ωB97M(2)": 11.2, "CCSD(T)": 11.5}, "spread_across_methods_in_powers_of_ten": 0.5, "in_ωB97M-V": {"set_by": "the products' parting", "ΔH_kJ_per_mol": 94, "log10_of_the_prefactor_of_exp(−ΔH/RT)_per_s": 19.0}}}, "species": [{"species": "Ge(NMe2)3", "name": "tris(dimethylamido)germanium", "formula": "C6H18GeN3", "spin": "doublet", "⟨S²⟩_in_ωB97M-V": 0.757, "starts_relaxed": {"by the learned potential": 32, "by DFT, until clearly higher": 1}, "in_PBE0-D3(BJ)": {"bonds_to_the_centre": [{"ligand": "NMe2", "count": 3, "distances_Å": {"Ge–N": 1.858}, "bond_order": 0.9, "relaxed_force_constant_N_per_m": 247, "ligand's_intrinsic_charge_e": -0.27}], "angles_degrees": {"N–Ge–N": [105]}, "centre's_charge_e": {"intrinsic": 0.8, "Bader": 1.46}, "centre's_intrinsic_spin_population": 0.47, "dipole_moment_D": 0.06, "highest_filled_level_eV": -4.84, "orbital_gap_eV": 2.62, "zero_point_energy_kJ_per_mol": 644.9, "entropy_at_298_K_J_per_mol_K": 507, "strongest_harmonic_infrared_bands_[cm⁻¹,km/mol]": [[984, 304], [1237, 130], [2961, 371], [2970, 409], [3021, 236]], "atoms_Å": "Ge 0.000 0.000 0.000; C 1.467 -2.336 -0.831; N 0.511 -1.324 -1.198; C 0.576 -0.965 -2.593; H 2.510 -2.037 -1.021; H 1.364 -2.580 0.226; H 1.283 -3.248 -1.414; H -0.145 -0.178 -2.822; H 0.332 -1.833 -3.218; H 1.570 -0.608 -2.901; C -0.430 -0.677 2.765; N 0.504 -0.639 1.670; C 1.859 -0.383 2.091; H -0.461 0.261 3.341; H -0.145 -1.473 3.465; H -1.431 -0.890 2.394; H 2.211 -1.192 2.743; H 2.529 -0.337 1.229; H 1.967 0.559 2.649; C -2.592 -0.682 -1.055; N -1.858 -0.044 0.007; C -2.542 1.098 0.559; H -2.039 -1.545 -1.424; H -2.801 -0.011 -1.902; H -3.561 -1.031 -0.676; H -1.939 1.569 1.339; H -3.490 0.787 1.014; H -2.775 1.867 -0.192"}}, {"species": "Ge(NMe2)2", "name": "bis(dimethylamido)germanium", "formula": "C4H12GeN2", "spin": "singlet", "spins_tried": ["singlet", "triplet"], "starts_relaxed": {"by the learned potential": 38, "by DFT, until clearly higher": 2}, "in_PBE0-D3(BJ)": {"bonds_to_the_centre": [{"ligand": "NMe2", "count": 2, "distances_Å": {"Ge–N": 1.842}, "bond_order": 1.06, "relaxed_force_constant_N_per_m": 324, "ligand's_intrinsic_charge_e": -0.26}], "angles_degrees": {"N–Ge–N": [102]}, "centre's_charge_e": {"intrinsic": 0.53, "Bader": 1.06}, "dipole_moment_D": 1.11, "highest_filled_level_eV": -5.83, "orbital_gap_eV": 4.82, "zero_point_energy_kJ_per_mol": 431.3, "entropy_at_298_K_J_per_mol_K": 408, "strongest_harmonic_infrared_bands_[cm⁻¹,km/mol]": [[563, 80], [987, 230], [1245, 76], [2980, 400], [3017, 170]], "atoms_Å": "Ge 0.000 0.000 0.000; C 2.560 -0.321 -1.474; N 1.308 0.352 -1.249; C 1.173 1.561 -2.021; H 3.392 0.391 -1.391; H 2.719 -1.102 -0.733; H 2.623 -0.774 -2.473; H 0.261 2.094 -1.737; H 1.111 1.355 -3.098; H 2.025 2.237 -1.864; C -0.340 -2.340 1.517; N 0.238 -1.799 0.312; C 0.784 -2.813 -0.552; H 0.419 -2.790 2.170; H -1.084 -3.116 1.293; H -0.837 -1.550 2.088; H 0.054 -3.620 -0.696; H 1.020 -2.402 -1.532; H 1.695 -3.273 -0.142"}}, {"species": "NMe2", "name": "dimethylaminyl radical", "formula": "C2H6N", "smiles": "C[N]C", "spin": "doublet", "⟨S²⟩_in_ωB97M-V": 0.754}], "run_times": ["search over shapes, conformers and spins, with the learned potential OrbMol-v2, 3 runs (9 to 28 atoms): 11 to 280 s each on 4 vCPUs (AMD EPYC).", "PBE0-D3(BJ) relaxations and vibrations, in the DFT code (28 atoms): 199 s on 16 vCPUs (AMD EPYC).", "single points in four functionals, with PBE0's charges and bond orders, in the DFT code (28 atoms): 60 s on 16 vCPUs (AMD EPYC).", "PBE0-D3(BJ) relaxations and vibrations, in the DFT code (19 atoms): 148 s on 8 vCPUs (AMD EPYC).", "single points in four functionals, with PBE0's charges and bond orders, in the DFT code (19 atoms): 118 s on 8 vCPUs (AMD EPYC).", "PBE0-D3(BJ) relaxations and vibrations, in the DFT code (9 atoms): 16 s on 4 vCPUs (AMD EPYC).", "single points in four functionals, with PBE0's charges and bond orders, in the DFT code (9 atoms): 31 s on 4 vCPUs (AMD EPYC).", "CCSD(T) in a triple-zeta basis, and MP2 in a quadruple-zeta one, in the DFT code (28 atoms): 80 s on one H200.", "CCSD(T) in a triple-zeta basis, and MP2 in a quadruple-zeta one, in the DFT code (19 atoms): 329 s on 16 vCPUs (AMD EPYC).", "CCSD(T) in a triple-zeta basis, and MP2 in a quadruple-zeta one, in the DFT code (9 atoms): 28 s on 8 vCPUs (AMD EPYC).", "PBE0-D3(BJ) single points of the two unrelaxed fragments, in the DFT code (19 atoms): 24 s on 8 vCPUs (AMD EPYC)."]}